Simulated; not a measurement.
{"formula": "PdAuZn2", "space_group": "Fm-3m", "property": "Bader charges", "method": {"name": "r²SCAN, with Bader's analysis of the density", "program": "our DFT code", "known_error": "In our tests on over 100 crystals, our DFT code's and VASP's mean charges of an element differed by 0.01 e in the median, and by about 0.3 e at most, in perchlorates, where our DFT code's match a calculation with all the electrons."}, "notes": ["A Bader charge is not an oxidation state: in a salt it's usually smaller, and in an alloy it also counts how the atoms share the space.", "Our own script averages the atoms' charges, and gives any maximum of the density on a bond between two like atoms of a non-metal or metalloid to those atoms.", "Electrons between the atoms, as in an electride, count as an atom's unless the density has a maximum there.", "The values leave out spin–orbit coupling."], "caution": "The crystal's structure or ground state is in some doubt; see the notes after the results.", "structure": {"cell": {"a": 6.176}, "sites": [["Pd", "4a", 0, 0, 0], ["Au", "4b", 0.5, 0.5, 0.5], ["Zn", "8c", 0.25, 0.25, 0.25]], "relaxed_in": "r²SCAN", "starting_structure": "a calculated one from the Alexandria database"}, "values": {"mean_charges_e": {"Pd": -0.42, "Au": -0.7, "Zn": 0.56}, "mean_basin_volumes_Å3": {"Pd": 16.9, "Au": 19.6, "Zn": 11.2}}, "ground_state": {"method": "r²SCAN", "program": "our DFT code", "energy_above_hull_meV_per_atom": 9, "magnetic_order": "none"}, "notes_on_the_results": {"notes": ["The remaining notes are on the crystal's structure and ground state.", "The crystal's relaxation moved far from the starting structure.", "The crystal's relaxation began in space group I4/mmm with 4 atoms in the primitive cell, and ended within 0.03 Å of the higher symmetry of space group Fm-3m."]}, "run_times": {"this_property": ["Our DFT code, r²SCAN single point with Bader charges (4 atoms, 3,888 k-points): 32 s on 4 vCPUs (Intel Xeon)."]}}